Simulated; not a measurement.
{"formula": "RbLiBiF6", "space_group": "P-31c", "property": "electric field gradients and quadrupole couplings", "method": {"name": "r²SCAN", "program": "dft", "known_error": "In our tests on 74 crystals, none a known magnet or with a U, 83 quadrupole couplings lay typically 10% from the measured ones, but small ones can be far off, and in four salts with nearly degenerate d orbitals Fe's Mössbauer splittings were mostly 1.6 to 3 times too large."}, "notes": ["The gradients are for atoms at rest. Vzz is the tensor's principal value of largest size. A coupling is the size of eQVzz/h, for the isotope's tabulated quadrupole moment Q (Stone, IAEA, INDC(NDS)-0833, 2021, and for Bi arXiv:2503.19488). The gradients are calculated with harder PAW data than usual, which can change the gradients at elements other than Bi by about a tenth.", "Spin–orbit coupling is left out, which can move the gradients at and beside Bi. In our tests it moved some heavy elements' by next to nothing, and Bi's in Bi₂Se₃ by over half.", "The gradients are those of the magnetic state, whose order, uneven filling of the orbitals or slight distortion can give a site a gradient or an asymmetry that the structure's symmetry forbids. Where it makes a site's atoms differ, the largest is given. An NQR line leaves out the hyperfine field of that order, which would split it.", "The remaining notes are on the crystal's structure and ground state.", "r²SCAN can choose the wrong magnetic order, or give one to a crystal that really has none."], "caution": "The crystal's structure or ground state is in some doubt; see the notes after the results.", "structure": {"cell": {"a": 5.545, "c": 12.252}, "sites": [["Rb", "2b", 0, 0, 0], ["Li", "2c", "1/3", "2/3", 0.25], ["Bi", "2d", "2/3", "1/3", 0.25], ["F", "12i", 0.0116, 0.3848, 0.1543]], "relaxed_in": "r²SCAN", "starting_structure": "a calculated one from the Alexandria database"}, "values": {"sites": {"Rb": {"Vzz_1e21_V_per_m2": -3.34, "asymmetry": 0.0, "isotope": "87Rb", "quadrupole_coupling_size_MHz": 10.8, "highest_NQR_line_MHz": 5.39}, "Li": {"Vzz_1e21_V_per_m2": -0.044, "asymmetry": 0.0, "isotope": "7Li", "quadrupole_coupling_size_MHz": 0.042, "highest_NQR_line_MHz": 0.021}, "Bi": {"Vzz_1e21_V_per_m2": 6.55, "asymmetry": 0.0, "Vzz_axis": "along c", "isotope": "209Bi", "quadrupole_coupling_size_MHz": 66.8, "highest_NQR_line_MHz": 11.1}, "F": {"Vzz_1e21_V_per_m2": 10.8, "asymmetry": 0.12}}}, "ground_state": {"method": "r²SCAN", "program": "dft", "energy_above_hull_meV_per_atom": 88, "magnetic_order": "ferromagnetic", "kind_of_order_is_decided_in_this_method": false}, "notes_on_the_results": {"notes": ["By Löwdin's projections, Bi's p orbital along the axis of Vzz holds 0.43 electrons, and the two across it 0.45 each on average. These counts move charge from anions to cations, so they compare only between sites with like neighbours, and to about 0.03 electron. In our tests an imbalance of under 0.2 electron followed the gradient poorly.", "The remaining notes are on the crystal's structure and ground state.", "The magnetic order is undecided, since a rougher run with opposed spins, which are slight within the atomic spheres, ended near or below parallel spins and wasn't followed up.", "In r²SCAN, a gap as narrow as this crystal's is often half the real one, or less.", "By the formula's charges, its Bi has a partly filled s shell, so in the real crystal those ions may split into two valences, and have no moments. In our tests the lowest forms of BaBiO₃, SrBiO₃ and BiO₂ had two Bi sites and no moments."]}, "run_times": {"this_property": ["r²SCAN single point with electric field gradients (18 atoms, 147 k-points, spin-polarised, 800 eV cutoff): 23 s on 16 vCPUs (Intel Xeon).", "r²SCAN single point (18 atoms, 147 k-points, spin-polarised): 21 s on 16 vCPUs (Intel Xeon).", "Together these used 12 vCPU-minutes."]}}